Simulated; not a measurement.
{"formula": "C16H14Cl2N2", "space_group": "P-1", "property": "effective masses", "method": {"name": "r²SCAN+rVV10 without spin–orbit coupling or phonons, as the bare bands' conductivity masses, averaged over each edge's carriers at 300 K", "program": "The DFT code and BoltzTraP2 26.3.1"}, "notes": ["A carrier's mass is the harmonic mean over directions.", "The distance to the next band is the least at one k-point, among the states within 0.1 eV of the edge.", "Values are capped at 50 mₑ. A heavier mass is only rough, and the interpolation's noise can make it far too light.", "Coordinates of k are in the reciprocal axes of the conventional cell.", "The remaining notes are on the crystal's structure and ground state.", "In a crystal of molecules, the gap in r²SCAN+rVV10 was typically 35 to 45% narrower than by G₀W₀ in our tests."], "structure": {"cell": {"a": 6.846, "b": 9.954, "c": 10.116, "alpha": 86.89, "beta": 85.58, "gamma": 75.7}, "sites": [["C", "2i", 0.0215, 0.3005, 0.2922], ["C", "2i", 0.0258, 0.5304, 0.1932], ["C", "2i", 0.1041, 0.566, 0.3206], ["C", "2i", 0.1719, 0.2685, 0.3991], ["C", "2i", 0.1742, 0.1514, 0.4818], ["C", "2i", 0.2644, 0.322, 0.1109], ["C", "2i", 0.2718, 0.2182, 0.0222], ["C", "2i", 0.3048, 0.3515, 0.4195], ["C", "2i", 0.3074, 0.1165, 0.5815], ["C", "2i", 0.378, 0.7013, 0.9388], ["C", "2i", 0.3771, 0.8021, 0.0286], ["C", "2i", 0.4492, 0.1559, 0.9515], ["C", "2i", 0.4423, 0.3619, 0.1323], ["C", "2i", 0.4426, 0.3114, 0.5177], ["C", "2i", 0.4459, 0.1942, 0.599], ["C", "2i", 0.45, 0.4677, 0.2332], ["H", "2i", -0.001, 0.7983, 0.7395], ["H", "2i", 0.0009, 0.5534, 0.4053], ["H", "2i", 0.0709, 0.0874, 0.4668], ["H", "2i", 0.0918, 0.5767, 0.106], ["H", "2i", 0.1261, 0.6433, 0.6645], ["H", "2i", 0.1381, 0.427, 0.8066], ["H", "2i", 0.1108, 0.6749, 0.3164], ["H", "2i", 0.1339, 0.1879, 0.0071], ["H", "2i", 0.2389, 0.6725, 0.9218], ["H", "2i", 0.3981, 0.5586, 0.7308], ["H", "2i", 0.4299, 0.5713, 0.1855], ["H", "2i", 0.4522, 0.0761, 0.8825], ["H", "2i", 0.4466, 0.8358, 0.3252], ["H", "2i", 0.4549, 0.6238, 0.467], ["N", "2i", 0.0727, 0.3811, 0.1759], ["N", "2i", 0.3028, 0.4781, 0.3463], ["Cl", "2i", 0.1546, 0.8798, 0.1198], ["Cl", "2i", 0.302, 0.9721, 0.686]], "relaxed_in": "r²SCAN+rVV10", "starting_structure": "a measured one from the Crystallography Open Database"}, "values": {"electron_mass_mₑ": 3.4, "electron_masses_by_direction_mₑ": {"at 18° from [110]": 2.2, "at 23° from c": 3.3, "at 26° from the normal to the bc plane": 7.8}, "electron_density_of_states_mass_mₑ": 4.5, "effective_density_of_conduction_states_at_300_K_per_cm3": 2.4e+20, "conduction_bottom_at": "near k = (0.26, −0.12, 0.08)", "distance_to_the_next_conduction_band_eV": 0.02, "hole_mass_mₑ": 12, "hole_masses_by_direction_mₑ": {"at 5° from [01−1]": 4.5, "at 21° from the normal to the bc plane": "over 50", "at 2° from [111]": "over 50"}, "hole_density_of_states_mass_mₑ": 12, "effective_density_of_valence_states_at_300_K_per_cm3": 1.1e+21, "valence_top_at": "zone-boundary point k = (0, 0.5, 0.5)", "distance_to_the_next_valence_band_eV": 0.0}, "ground_state": {"method": "r²SCAN+rVV10", "program": "dft", "energy_above_hull_meV_per_atom": 283, "magnetic_order": "none"}, "notes_on_the_results": {"notes": ["Holes, whose edge lies at the zone-boundary point k = (0, 0.5, 0.5): 4.52 mₑ at 5° from [01−1], 57 at 21° from the normal to the bc plane and 86 at 2° from [111], with a harmonic mean of 12.0. Their density-of-states mass, with all bands and valleys, is 12.3 mₑ. At the edge's own wavevector, the next band lies 0.16 eV lower. Among the states within 0.1 eV of the edge, that vertical distance falls to zero."], "on_the_method": {"known_error": "We have no test on crystals of molecules or on bands as narrow as its electrons' and holes', whose masses depend strongly on the functional, and whose real carriers often hop as small polarons."}}, "run_times": {"this_property": ["r²SCAN+rVV10 single point with band energies, 6 runs (68 atoms, 18 k-points): from 13 s (bands at 43 k-points) to 1.9 min (bands at 320 k-points) on 16 vCPUs, summing to 6.3 min.", "BoltzTraP2, band interpolation and Boltzmann transport (68 atoms, 8 bands, 566 irreducible k-points): 9 s on 4 vCPUs (AMD EPYC).", "Together these used 1.7 vCPU-hours."]}}